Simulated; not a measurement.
{"formula": "Rb3Co(CN)6", "space_group": "P2_1/c", "property": "infrared spectrum", "method": {"name": "r²SCAN, from the harmonic vibrations at Γ and the Born charges", "program": "dft", "known_error": "In our tests of r²SCAN on 200 measured infrared and Raman lines of 41 crystals, half of the frequencies were within 1.6% and nine in ten within 7%, soft ones worst, but no intensity was compared with a measurement."}, "notes": ["By symmetry, the optical modes are 21Ag + 21Bg, seen in Raman spectra alone; and 26Au + 25Bu, seen in infrared spectra alone.", "Only a few kinds of bond are examined in naming a mode's motion, so it may also stretch others.", "The lines are at their harmonic, transverse frequencies. Stability away from Γ wasn't calculated. Intensities are areas, averaged over directions and for a mole of the formula as it's written. A relative one has the largest as 100, and is null where symmetry forbids the line. Brackets give the direction of the field that is absorbed. Only the main shares of the kinetic energy are given.", "The remaining notes are on the crystal's structure and ground state.", "The gap in r²SCAN is typically 20 to 30% too narrow, by our tests.", "r²SCAN puts the magnetic metals Cr, Fe and Co too low in energy beside many of their compounds, so this crystal's energy above the hull may be too high."], "caution": "Some of these results are doubtful; see the notes after them.", "structure": {"cell": {"a": 7.242, "b": 10.615, "c": 8.688, "beta": 108.04}, "sites": [["Rb", "2a", 0, 0, 0], ["Rb", "4e", 0.4986, 0.2281, 0.1269], ["Co", "2c", 0, 0, 0.5], ["C", "4e", 0.1163, 0.6592, 0.0228], ["C", "4e", 0.1738, 0.0556, 0.3925], ["C", "4e", 0.181, 0.0463, 0.6983], ["N", "4e", 0.1952, 0.7439, 0.5406], ["N", "4e", 0.2811, 0.0895, 0.3254], ["N", "4e", 0.2936, 0.0731, 0.8219]], "relaxed_in": "r²SCAN", "starting_structure": "a calculated one from the Materials Cloud three-dimensional crystals database, as copied in the data set Massive Atomic Diversity"}, "values": {"infrared_active_lines": 51, "strongest_line_cm-1": 2170, "its_intensity_km_per_mol": 354, "total_intensity_km_per_mol": 1793, "highest_polar_longitudinal_frequency_cm-1": 2176, "lines": [{"frequency_cm-1": 38, "symmetry": "Au (∥ b)", "relative_intensity": 5, "raman_active": false, "kinetic_energy": "Rb 35%, N 24%, C 22%"}, {"frequency_cm-1": 41, "symmetry": "Bg", "relative_intensity": null, "raman_active": true, "kinetic_energy": "Rb 70%, N 24%"}, {"frequency_cm-1": 42, "symmetry": "Bu (⊥ b)", "relative_intensity": 0, "raman_active": false, "kinetic_energy": "Rb 67%"}, {"frequency_cm-1": 43, "symmetry": "Ag", "relative_intensity": null, "raman_active": true, "kinetic_energy": "Rb 89%"}, {"frequency_cm-1": 44, "symmetry": "Au (∥ b)", "relative_intensity": 1, "raman_active": false, "kinetic_energy": "Rb 50%, N 20%, C 16%"}, {"frequency_cm-1": 48, "symmetry": "Bu (⊥ b)", "relative_intensity": 0, "raman_active": false, "kinetic_energy": "Rb 79%"}, {"frequency_cm-1": 53, "symmetry": "Ag", "relative_intensity": null, "raman_active": true, "kinetic_energy": "Rb 83%"}, {"frequency_cm-1": 54, "symmetry": "Au (∥ b)", "relative_intensity": 2, "raman_active": false, "kinetic_energy": "Rb 89%"}, {"frequency_cm-1": 56, "symmetry": "Bg", "relative_intensity": null, "raman_active": true, "kinetic_energy": "Rb 76%, N 18%"}, {"frequency_cm-1": 61, "symmetry": "Au (∥ b)", "relative_intensity": 0, "raman_active": false, "kinetic_energy": "Rb 86%"}, {"frequency_cm-1": 66, "symmetry": "Ag", "relative_intensity": null, "raman_active": true, "kinetic_energy": "Rb 89%"}, {"frequency_cm-1": 66, "symmetry": "Bu (⊥ b)", "relative_intensity": 3, "raman_active": false, "kinetic_energy": "Rb 78%"}, {"frequency_cm-1": 67, "symmetry": "Au (∥ b)", "relative_intensity": 0, "raman_active": false, "kinetic_energy": "Rb 84%"}, {"frequency_cm-1": 68, "symmetry": "Bu (⊥ b)", "relative_intensity": 2, "raman_active": false, "kinetic_energy": "Rb 84%"}, {"frequency_cm-1": 81, "symmetry": "Ag", "relative_intensity": null, "raman_active": true, "kinetic_energy": "N 60%, Rb 22%, C 19%", "motion": "shifts CN groups"}, {"frequency_cm-1": 82, "symmetry": "Bg", "relative_intensity": null, "raman_active": true, "kinetic_energy": "Rb 82%"}, {"frequency_cm-1": 87, "symmetry": "Au (∥ b)", "relative_intensity": 1, "raman_active": false, "kinetic_energy": "Rb 57%, Co 17%"}, {"frequency_cm-1": 90, "symmetry": "Bu (⊥ b)", "relative_intensity": 9, "raman_active": false, "kinetic_energy": "Rb 66%, N 21%"}, {"frequency_cm-1": 94, "symmetry": "Bu (⊥ b)", "relative_intensity": 9, "raman_active": false, "kinetic_energy": "N 41%, Rb 28%, C 16%"}, {"frequency_cm-1": 95, "symmetry": "Au (∥ b)", "relative_intensity": 11, "raman_active": false, "kinetic_energy": "Rb 50%, Co 19%, N 16%"}, {"frequency_cm-1": 97, "symmetry": "Bg", "relative_intensity": null, "raman_active": true, "kinetic_energy": "N 52%, Rb 29%, C 19%", "motion": "shifts CN groups"}, {"frequency_cm-1": 99, "symmetry": "Bu (⊥ b)", "relative_intensity": 6, "raman_active": false, "kinetic_energy": "Co 28%, Rb 27%, N 22%"}, {"frequency_cm-1": 101, "symmetry": "Au (∥ b)", "relative_intensity": 5, "raman_active": false, "kinetic_energy": "Rb 50%, N 19%, Co 17%"}, {"frequency_cm-1": 107, "symmetry": "Bg", "relative_intensity": null, "raman_active": true, "kinetic_energy": "N 49%, Rb 34%, C 17%", "motion": "shifts CN groups"}, {"frequency_cm-1": 108, "symmetry": "Bu (⊥ b)", "relative_intensity": 11, "raman_active": false, "kinetic_energy": "N 47%, Rb 21%, C 17%"}, {"frequency_cm-1": 110, "symmetry": "Ag", "relative_intensity": null, "raman_active": true, "kinetic_energy": "N 71%, C 25%", "motion": "shifts CN groups"}, {"frequency_cm-1": 118, "symmetry": "Ag", "relative_intensity": null, "raman_active": true, "kinetic_energy": "N 77%, C 23%", "motion": "shifts CN groups"}, {"frequency_cm-1": 121, "symmetry": "Bg", "relative_intensity": null, "raman_active": true, "kinetic_energy": "N 74%, C 23%", "motion": "shifts CN groups"}, {"frequency_cm-1": 122, "symmetry": "Au (∥ b)", "relative_intensity": 0, "raman_active": false, "kinetic_energy": "N 82%", "motion": "shifts CN groups"}, {"frequency_cm-1": 131, "symmetry": "Au (∥ b)", "relative_intensity": 4, "raman_active": false, "kinetic_energy": "N 70%, Co 18%"}, {"frequency_cm-1": 137, "symmetry": "Ag", "relative_intensity": null, "raman_active": true, "kinetic_energy": "N 80%", "motion": "shifts CN groups"}, {"frequency_cm-1": 142, "symmetry": "Bu (⊥ b)", "relative_intensity": 0, "raman_active": false, "kinetic_energy": "N 78%", "motion": "shifts CN groups"}, {"frequency_cm-1": 147, "symmetry": "Bu (⊥ b)", "relative_intensity": 0, "raman_active": false, "kinetic_energy": "N 77%", "motion": "shifts CN groups"}, {"frequency_cm-1": 150, "symmetry": "Au (∥ b)", "relative_intensity": 0, "raman_active": false, "kinetic_energy": "N 72%, Rb 17%", "motion": "shifts CN groups"}, {"frequency_cm-1": 153, "symmetry": "Bu (⊥ b)", "relative_intensity": 25, "raman_active": false, "kinetic_energy": "N 79%", "motion": "shifts CN groups"}, {"frequency_cm-1": 153, "symmetry": "Bg", "relative_intensity": null, "raman_active": true, "kinetic_energy": "N 87%", "motion": "shifts CN groups"}, {"frequency_cm-1": 155, "symmetry": "Au (∥ b)", "relative_intensity": 0, "raman_active": false, "kinetic_energy": "N 79%", "motion": "shifts CN groups"}, {"frequency_cm-1": 159, "symmetry": "Ag", "relative_intensity": null, "raman_active": true, "kinetic_energy": "N 89%", "motion": "shifts CN groups"}, {"frequency_cm-1": 160, "symmetry": "Bu (⊥ b)", "relative_intensity": 8, "raman_active": false, "kinetic_energy": "N 85%", "motion": "shifts CN groups"}, {"frequency_cm-1": 165, "symmetry": "Bg", "relative_intensity": null, "raman_active": true, "kinetic_energy": "N 89%", "motion": "shifts CN groups"}, {"frequency_cm-1": 167, "symmetry": "Au (∥ b)", "relative_intensity": 0, "raman_active": false, "kinetic_energy": "N 85%", "motion": "shifts CN groups"}, {"frequency_cm-1": 178, "symmetry": "Bg", "relative_intensity": null, "raman_active": true, "kinetic_energy": "N 83%", "motion": "shifts CN groups"}, {"frequency_cm-1": 183, "symmetry": "Ag", "relative_intensity": null, "raman_active": true, "kinetic_energy": "N 84%, C 15%", "motion": "shifts CN groups"}, {"frequency_cm-1": 187, "symmetry": "Au (∥ b)", "relative_intensity": 4, "raman_active": false, "kinetic_energy": "N 78%", "motion": "shifts CN groups"}, {"frequency_cm-1": 193, "symmetry": "Bu (⊥ b)", "relative_intensity": 9, "raman_active": false, "kinetic_energy": "N 76%", "motion": "shifts CN groups"}, {"frequency_cm-1": 348, "symmetry": "Ag", "relative_intensity": null, "raman_active": true, "kinetic_energy": "C 72%, N 28%", "motion": "turns CN groups"}, {"frequency_cm-1": 348, "symmetry": "Bg", "relative_intensity": null, "raman_active": true, "kinetic_energy": "C 72%, N 28%", "motion": "turns CN groups"}, {"frequency_cm-1": 353, "symmetry": "Bg", "relative_intensity": null, "raman_active": true, "kinetic_energy": "C 70%, N 30%", "motion": "turns CN groups"}, {"frequency_cm-1": 353, "symmetry": "Ag", "relative_intensity": null, "raman_active": true, "kinetic_energy": "C 69%, N 31%", "motion": "turns CN groups"}, {"frequency_cm-1": 363, "symmetry": "Ag", "relative_intensity": null, "raman_active": true, "kinetic_energy": "C 76%, N 24%", "motion": "turns CN groups"}, {"frequency_cm-1": 364, "symmetry": "Bg", "relative_intensity": null, "raman_active": true, "kinetic_energy": "C 76%, N 24%", "motion": "turns CN groups"}, {"frequency_cm-1": 415, "symmetry": "Ag", "relative_intensity": null, "raman_active": true, "kinetic_energy": "N 57%, C 43%", "motion": "shifts CN groups"}, {"frequency_cm-1": 415, "symmetry": "Bg", "relative_intensity": null, "raman_active": true, "kinetic_energy": "N 57%, C 43%", "motion": "shifts CN groups"}, {"frequency_cm-1": 417, "symmetry": "Ag", "relative_intensity": null, "raman_active": true, "kinetic_energy": "N 57%, C 43%", "motion": "shifts CN groups"}, {"frequency_cm-1": 418, "symmetry": "Bg", "relative_intensity": null, "raman_active": true, "kinetic_energy": "N 57%, C 43%", "motion": "shifts CN groups"}, {"frequency_cm-1": 426, "symmetry": "Bg", "relative_intensity": null, "raman_active": true, "kinetic_energy": "N 57%, C 43%", "motion": "shifts CN groups"}, {"frequency_cm-1": 426, "symmetry": "Ag", "relative_intensity": null, "raman_active": true, "kinetic_energy": "N 57%, C 43%", "motion": "shifts CN groups"}, {"frequency_cm-1": 427, "symmetry": "Bu (⊥ b)", "relative_intensity": 14, "raman_active": false, "kinetic_energy": "C 51%, N 34%", "motion": "shifts CN groups"}, {"frequency_cm-1": 427, "symmetry": "Au (∥ b)", "relative_intensity": 2, "raman_active": false, "kinetic_energy": "C 50%, N 35%", "motion": "shifts CN groups"}, {"frequency_cm-1": 429, "symmetry": "Au (∥ b)", "relative_intensity": 9, "raman_active": false, "kinetic_energy": "C 50%, N 35%", "motion": "shifts CN groups"}, {"frequency_cm-1": 430, "symmetry": "Bu (⊥ b)", "relative_intensity": 10, "raman_active": false, "kinetic_energy": "C 50%, N 35%, Co 15%", "motion": "shifts CN groups"}, {"frequency_cm-1": 432, "symmetry": "Au (∥ b)", "relative_intensity": 3, "raman_active": false, "kinetic_energy": "C 54%, N 33%", "motion": "shifts CN groups"}, {"frequency_cm-1": 432, "symmetry": "Bu (⊥ b)", "relative_intensity": 4, "raman_active": false, "kinetic_energy": "C 54%, N 34%", "motion": "shifts CN groups"}, {"frequency_cm-1": 461, "symmetry": "Bu (⊥ b)", "relative_intensity": 0, "raman_active": false, "kinetic_energy": "C 87%", "motion": "turns CN groups"}, {"frequency_cm-1": 461, "symmetry": "Au (∥ b)", "relative_intensity": 0, "raman_active": false, "kinetic_energy": "C 87%", "motion": "turns CN groups"}, {"frequency_cm-1": 472, "symmetry": "Bu (⊥ b)", "relative_intensity": 0, "raman_active": false, "kinetic_energy": "C 87%", "motion": "turns CN groups"}, {"frequency_cm-1": 473, "symmetry": "Au (∥ b)", "relative_intensity": 0, "raman_active": false, "kinetic_energy": "C 87%", "motion": "turns CN groups"}, {"frequency_cm-1": 475, "symmetry": "Au (∥ b)", "relative_intensity": 0, "raman_active": false, "kinetic_energy": "C 87%", "motion": "turns CN groups"}, {"frequency_cm-1": 475, "symmetry": "Bu (⊥ b)", "relative_intensity": 0, "raman_active": false, "kinetic_energy": "C 86%", "motion": "turns CN groups"}, {"frequency_cm-1": 506, "symmetry": "Ag", "relative_intensity": null, "raman_active": true, "kinetic_energy": "C 90%", "motion": "turns CN groups"}, {"frequency_cm-1": 507, "symmetry": "Bg", "relative_intensity": null, "raman_active": true, "kinetic_energy": "C 90%", "motion": "turns CN groups"}, {"frequency_cm-1": 509, "symmetry": "Ag", "relative_intensity": null, "raman_active": true, "kinetic_energy": "C 90%", "motion": "turns CN groups"}, {"frequency_cm-1": 509, "symmetry": "Bg", "relative_intensity": null, "raman_active": true, "kinetic_energy": "C 90%", "motion": "turns CN groups"}, {"frequency_cm-1": 520, "symmetry": "Ag", "relative_intensity": null, "raman_active": true, "kinetic_energy": "C 91%", "motion": "turns CN groups"}, {"frequency_cm-1": 520, "symmetry": "Bg", "relative_intensity": null, "raman_active": true, "kinetic_energy": "C 91%", "motion": "turns CN groups"}, {"frequency_cm-1": 583, "symmetry": "Au (∥ b)", "relative_intensity": 5, "raman_active": false, "kinetic_energy": "C 48%, Co 42%"}, {"frequency_cm-1": 584, "symmetry": "Bu (⊥ b)", "relative_intensity": 5, "raman_active": false, "kinetic_energy": "C 49%, Co 42%"}, {"frequency_cm-1": 588, "symmetry": "Au (∥ b)", "relative_intensity": 4, "raman_active": false, "kinetic_energy": "C 53%, Co 39%"}, {"frequency_cm-1": 589, "symmetry": "Bu (⊥ b)", "relative_intensity": 4, "raman_active": false, "kinetic_energy": "C 53%, Co 39%"}, {"frequency_cm-1": 590, "symmetry": "Bu (⊥ b)", "relative_intensity": 9, "raman_active": false, "kinetic_energy": "C 53%, Co 39%"}, {"frequency_cm-1": 591, "symmetry": "Au (∥ b)", "relative_intensity": 0, "raman_active": false, "kinetic_energy": "C 53%, Co 39%"}, {"frequency_cm-1": 2166, "symmetry": "Bu (⊥ b)", "relative_intensity": 99, "raman_active": false, "kinetic_energy": "C 56%, N 44%", "motion": "stretches C–N"}, {"frequency_cm-1": 2166, "symmetry": "Au (∥ b)", "relative_intensity": 7, "raman_active": false, "kinetic_energy": "C 56%, N 44%", "motion": "stretches C–N"}, {"frequency_cm-1": 2170, "symmetry": "Bu (⊥ b)", "relative_intensity": 100, "raman_active": false, "kinetic_energy": "C 56%, N 44%", "motion": "stretches C–N"}, {"frequency_cm-1": 2170, "symmetry": "Au (∥ b)", "relative_intensity": 64, "raman_active": false, "kinetic_energy": "C 56%, N 44%", "motion": "stretches C–N"}, {"frequency_cm-1": 2170, "symmetry": "Au (∥ b)", "relative_intensity": 43, "raman_active": false, "kinetic_energy": "C 56%, N 44%", "motion": "stretches C–N"}, {"frequency_cm-1": 2173, "symmetry": "Bu (⊥ b)", "relative_intensity": 4, "raman_active": false, "kinetic_energy": "C 56%, N 44%", "motion": "stretches C–N"}, {"frequency_cm-1": 2178, "symmetry": "Ag", "relative_intensity": null, "raman_active": true, "kinetic_energy": "C 57%, N 43%", "motion": "stretches C–N"}, {"frequency_cm-1": 2180, "symmetry": "Bg", "relative_intensity": null, "raman_active": true, "kinetic_energy": "C 57%, N 43%", "motion": "stretches C–N"}, {"frequency_cm-1": 2181, "symmetry": "Ag", "relative_intensity": null, "raman_active": true, "kinetic_energy": "C 57%, N 43%", "motion": "stretches C–N"}, {"frequency_cm-1": 2184, "symmetry": "Bg", "relative_intensity": null, "raman_active": true, "kinetic_energy": "C 57%, N 43%", "motion": "stretches C–N"}, {"frequency_cm-1": 2205, "symmetry": "Ag", "relative_intensity": null, "raman_active": true, "kinetic_energy": "C 57%, N 43%", "motion": "stretches C–N"}, {"frequency_cm-1": 2206, "symmetry": "Bg", "relative_intensity": null, "raman_active": true, "kinetic_energy": "C 57%, N 43%", "motion": "stretches C–N"}]}, "ground_state": {"method": "r²SCAN", "program": "dft", "energy_above_hull_meV_per_atom": 38, "magnetic_order": "none"}, "notes_on_the_results": {"notes": ["The second strongest line, at 2166 cm⁻¹, is 99% as strong as the strongest, so a small error could make them change places.", "The Born charges, as means over directions and each element's atoms, are 1.24 for Rb, −0.86 for Co, 0.42 for C and −0.90 for N. A line's dipole needn't follow from the mean Born charges, since their principal values run from 0.88 to 1.43 for Rb, from 0.17 to 0.97 for C and from −1.48 to −0.55 for N."]}, "run_times": {"this_property": ["r²SCAN DFPT Γ-point phonons, permittivity and Born charges with their ground state (32 atoms, 20 k-points, further k-points of its own for the field's response): 4.6 min on 16 vCPUs (Intel Xeon)."]}}